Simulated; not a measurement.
{"material": "amorphous SiO₂/largely crystalline HfO₂ with an oxide layer of 75% Ga and 25% Ba", "family": "dipole layers between amorphous silica and largely crystalline hafnia", "design": {"dopant": "Ga", "codopant": "Ba", "share": 25}, "added_cations_1e14_per_cm2": {"Ba": 1.81, "Ga": 5.44}, "method": "Learned potentials made this structure. NEP89 quenched the two films, and PET-MAD relaxed them, and then, with every mass set to 25 u, melted the middle of the stack at 5000 K, held it at 3200 K for 4.5 ps, cooled it to 1400 K in 9 ps and then to 100 K, and relaxed it. r²SCAN at 500 eV (PAW, Γ point, dipole correction) then relaxed it for up to 12 steps, towards 0.12 eV/Å. Atoms tagged 0 stayed where the potentials put them, and those tagged 2 moved as one body. The undoped stacks' and crystalline oxides' values were calculated beforehand in the DFT code, with the same PAW files. A threshold shift is the vacuum step of a blank, which is the same stack with a layer of HfO₂, less this stack's.", "check_against_measurements": "This method missed its check: for six elements, differences between mean shifts were 0.32 V off, where 0.25 was allowed and predicting no change gives 0.44. That supports a large change's direction, and not its size. The other quantities are unchecked. No measured shift was compared for Ba. No measured shift was compared for Ga.", "limits": "There is no silicon channel, gate metal or fixed charge, and the layer was put at the interface by hand. The potentials have no explicit long-range electrostatics. PET-MAD's energies favour large dipoles more than r²SCAN's do, so it probably exaggerates differences between layers. The slab's free faces can set its gap. The melt's height is fixed by an assumed volume for each oxide, which the added thickness mostly repeats.", "note": "This is one small glass. Its step scatters from glass to glass by 0.6 to 1.2 V, depending on the layer, so only the mean of many is a prediction. A state's shares are as the DFT code divides it among the atoms, and another division would give other shares.", "zero_of_the_shifts": "The blank only adds HfO₂ to HfO₂, which should shift nothing, yet its vacuum step lies 0.26 ± 0.05 V from that of the stack with no layer, for an unknown cause. So the zero of these shifts is unsure by about that much, and those from the blank were mostly more negative than the measured ones.", "threshold_shift_of_all_cells_V": {"mean": -0.39, "standard_error": 0.079, "cells": 128, "mean_from_the_stack_with_no_layer": -0.126}, "r2SCAN": {"vacuum_step_hafnia_less_silica_eV": -1.247, "slab_gap_eV": 4.047, "highest_filled_state_shares": {"O": 0.95, "Si": 0.01, "Hf": 0.02, "Ga": 0.02, "Ba": 0.0}, "lowest_empty_state_shares": {"O": 0.57, "Si": 0.06, "Hf": 0.13, "Ga": 0.23, "Ba": 0.01}, "threshold_shift_V": -0.123, "largest_force_left_eV_per_angstrom": 0.104, "dopants": {"Ba": {"effective_coordination_number": 7.04, "oxygen_bond_angstrom": 2.777, "share_of_its_oxygens_on_Si": 0.59, "share_of_its_oxygens_on_Hf": 0.53}, "Ga": {"effective_coordination_number": 3.82, "oxygen_bond_angstrom": 1.839, "share_of_its_oxygens_on_Si": 0.57, "share_of_its_oxygens_on_Hf": 0.57}}, "Si_O_Si_bridges": 40, "oxygens_on_one_Si": 17, "O_O_bonds": 0}, "structure_from_the_learned_potentials": {"cell_angstrom": [10.5, 10.5, 29.0], "elements": "O O Si O O O O Si Si O O Si O O O Si O O Si Si Si O O Si O O O Si O O Si Si O O O O O Si Si O O O Si Si O O Si O O Si O O O O O O O O O Si O Si Si O O O O Si Si O O Si Hf O O O Hf Hf O O O Hf O Hf O Hf Hf O O Hf Hf O O O O Hf O O O O Hf Hf O Hf Hf O O O O O O O O O Hf Hf Hf Hf O O O O O Hf O O Hf O O O O Hf O O O Hf Hf O O O Hf O O O Ga O Ga O Ga O O O O Ga Ba O O Ga O Ga O O Ba", "tags": "1000101110101100011011011111001100111011010100010001010111100101000010001122121211112122222221222112121221121122111212221221111111121222112212211111111111111111111", "positions_angstrom": [[7.677, 0.242, 10.709], [0.514, 7.755, 8.18], [7.578, 5.099, 6.218], [5.448, 2.96, 7.573], [9.927, 9.607, 10.841], [6.96, 9.418, 6.001], [9.971, 7.254, 12.002], [8.523, 10.354, 14.362], [3.403, 0.104, 9.684], [1.35, 4.02, 5.634], [9.113, 9.261, 13.297], [0.034, 3.964, 6.618], [9.837, 1.716, 11.388], [0.286, 7.489, 18.086], [3.249, 5.728, 5.864], [6.077, 6.374, 8.472], [7.47, 6.648, 5.645], [9.609, 6.169, 9.688], [9.275, 0.584, 10.419], [3.808, 7.034, 6.628], [5.169, 3.082, 11.163], [6.92, 0.072, 14.113], [5.039, 7.69, 5.8], [5.39, 7.105, 14.372], [1.865, 5.31, 15.79], [7.623, 8.205, 11.272], [6.177, 2.168, 10.268], [6.744, 6.856, 11.491], [6.71, 7.757, 7.905], [0.316, 5.029, 7.81], [6.315, 0.581, 9.896], [1.473, 1.592, 15.135], [4.504, 6.445, 8.002], [2.979, 3.756, 7.705], [3.812, 7.462, 14.518], [2.59, 0.198, 11.079], [7.861, 5.696, 11.762], [4.164, 3.02, 8.53], [9.401, 5.879, 11.26], [6.194, 7.869, 15.569], [4.05, 3.232, 5.382], [1.676, 5.94, 9.962], [5.555, 2.891, 5.966], [9.082, 8.62, 11.81], [9.461, 0.794, 8.812], [3.743, 1.508, 8.938], [9.966, 0.881, 7.283], [4.956, 10.168, 10.141], [0.534, 10.145, 6.97], [2.902, 4.169, 6.114], [2.411, 9.718, 8.71], [6.031, 6.431, 10.102], [6.595, 4.036, 5.454], [7.495, 2.659, 12.645], [0.008, 2.388, 7.006], [5.612, 5.469, 14.674], [5.811, 7.204, 12.79], [2.372, 3.206, 11.38], [10.16, 4.535, 11.76], [0.559, 6.25, 8.821], [9.084, 4.483, 6.053], [5.028, 4.145, 13.912], [1.488, 8.949, 7.624], [4.446, 3.846, 9.915], [8.576, 0.774, 6.473], [6.12, 1.372, 5.791], [6.996, 5.216, 7.754], [7.029, 0.372, 6.727], [1.946, 4.542, 14.345], [2.605, 8.134, 6.738], [6.599, 0.377, 8.352], [6.583, 7.89, 6.281], [1.717, 1.775, 18.134], [3.114, 8.94, 20.018], [6.511, 5.513, 23.61], [1.592, 0.265, 21.804], [4.168, 3.747, 19.38], [2.703, 9.012, 22.086], [7.885, 0.17, 18.161], [9.369, 3.763, 21.606], [2.888, 1.91, 19.955], [1.452, 5.613, 18.293], [1.164, 7.985, 15.489], [9.43, 3.877, 19.444], [4.069, 2.015, 23.575], [6.841, 9.141, 17.138], [0.117, 0.262, 23.192], [4.122, 0.266, 21.61], [9.318, 2.015, 23.566], [2.706, 2.015, 22.095], [7.953, 5.512, 22.083], [9.316, 5.518, 23.562], [6.513, 9.008, 23.611], [0.117, 2.191, 19.378], [1.26, 2.013, 23.618], [5.368, 0.259, 23.195], [4.12, 3.762, 21.611], [0.457, 2.2, 16.476], [10.26, 4.633, 17.63], [6.838, 3.76, 21.804], [0.106, 9.169, 16.661], [5.366, 7.26, 23.189], [5.246, 5.502, 19.135], [5.367, 3.761, 23.196], [7.955, 2.012, 22.088], [3.082, 0.341, 17.934], [5.78, 0.696, 16.86], [1.589, 3.763, 21.805], [5.567, 2.756, 14.688], [3.082, 6.925, 17.66], [9.367, 7.262, 21.599], [6.839, 0.261, 21.801], [0.187, 5.517, 19.85], [8.128, 5.49, 19.821], [9.348, 2.897, 13.062], [0.114, 3.763, 23.194], [4.169, 7.216, 19.392], [2.703, 5.514, 22.089], [1.259, 5.515, 23.612], [9.371, 0.266, 21.604], [5.374, 4.248, 12.317], [4.117, 7.26, 21.605], [6.512, 2.009, 23.615], [4.177, 0.105, 19.471], [2.483, 3.76, 18.22], [0.361, 10.379, 18.277], [9.391, 0.403, 19.524], [4.684, 1.847, 12.231], [7.973, 7.696, 17.85], [2.849, 5.621, 19.937], [5.391, 1.871, 19.629], [0.114, 7.262, 23.186], [8.693, 9.025, 20.037], [1.586, 7.263, 21.794], [4.069, 9.011, 23.561], [7.953, 9.012, 22.081], [6.808, 1.906, 18.246], [5.238, 3.259, 17.516], [6.837, 7.262, 21.793], [1.261, 9.01, 23.611], [9.283, 7.176, 19.43], [9.318, 9.013, 23.556], [4.068, 5.515, 23.566], [1.04, 3.147, 14.256], [4.614, 2.025, 16.236], [8.23, 3.229, 17.649], [2.634, 7.02, 15.859], [5.391, 8.878, 18.62], [1.571, 4.786, 11.406], [8.127, 2.074, 19.955], [1.731, 5.562, 13.104], [1.004, 0.04, 15.576], [2.818, 2.018, 16.056], [6.282, 1.574, 13.366], [1.698, 8.862, 13.074], [8.936, 3.996, 14.775], [2.151, 0.96, 13.718], [9.664, 3.481, 16.305], [9.355, 1.22, 14.226], [2.703, 1.674, 12.179], [8.711, 9.593, 15.83], [3.476, 4.017, 14.199], [6.893, 5.424, 17.047]]}, "structure_after_r2SCAN": {"cell_angstrom": [10.5, 10.5, 29.0], "elements": "O O Si O O O O Si Si O O Si O O O Si O O Si Si Si O O Si O O O Si O O Si Si O O O O O Si Si O O O Si Si O O Si O O Si O O O O O O O O O Si O Si Si O O O O Si Si O O Si Hf O O O Hf Hf O O O Hf O Hf O Hf Hf O O Hf Hf O O O O Hf O O O O Hf Hf O Hf Hf O O O O O O O O O Hf Hf Hf Hf O O O O O Hf O O Hf O O O O Hf O O O Hf Hf O O O Hf O O O Ga O Ga O Ga O O O O Ga Ba O O Ga O Ga O O Ba", "tags": "1000101110101100011011011111001100111011010100010001010111100101000010001122121211112122222221222112121221121122111212221221111111121222112212211111111111111111111", "positions_angstrom": [[7.681, 0.21, 10.708], [0.514, 7.755, 8.18], [7.578, 5.099, 6.218], [5.448, 2.96, 7.573], [9.926, 9.52, 10.712], [6.96, 9.418, 6.001], [9.958, 7.201, 11.973], [8.48, 10.325, 14.223], [3.417, 0.095, 9.662], [1.35, 4.02, 5.634], [9.141, 9.288, 13.155], [0.034, 3.964, 6.618], [9.882, 1.61, 11.388], [0.308, 7.378, 17.857], [3.249, 5.728, 5.864], [6.077, 6.374, 8.472], [7.47, 6.648, 5.645], [9.599, 6.164, 9.656], [9.282, 0.522, 10.396], [3.808, 7.034, 6.628], [5.214, 3.078, 11.113], [6.877, -0.009, 13.943], [5.039, 7.69, 5.8], [5.325, 7.044, 14.262], [1.873, 5.21, 15.657], [7.627, 8.144, 11.196], [6.196, 2.155, 10.208], [6.752, 6.802, 11.446], [6.71, 7.757, 7.905], [0.316, 5.029, 7.81], [6.324, 0.562, 9.89], [1.402, 1.506, 14.963], [4.504, 6.445, 8.002], [2.979, 3.756, 7.705], [3.766, 7.463, 14.354], [2.584, 0.186, 11.031], [7.858, 5.64, 11.721], [4.164, 3.02, 8.53], [9.392, 5.839, 11.218], [6.166, 7.787, 15.426], [4.05, 3.232, 5.382], [1.687, 5.973, 9.942], [5.555, 2.891, 5.966], [9.088, 8.567, 11.715], [9.461, 0.794, 8.812], [3.743, 1.508, 8.938], [9.966, 0.881, 7.283], [4.963, 10.154, 10.129], [0.534, 10.145, 6.97], [2.902, 4.169, 6.114], [2.411, 9.718, 8.71], [6.01, 6.384, 10.085], [6.595, 4.036, 5.454], [7.446, 2.619, 12.506], [0.008, 2.388, 7.006], [5.457, 5.412, 14.61], [5.808, 7.15, 12.716], [2.31, 3.179, 11.184], [10.15, 4.483, 11.667], [0.559, 6.25, 8.821], [9.084, 4.483, 6.053], [4.967, 4.066, 13.828], [1.488, 8.949, 7.624], [4.475, 3.858, 9.892], [8.576, 0.774, 6.473], [6.12, 1.372, 5.791], [6.996, 5.216, 7.754], [7.029, 0.372, 6.727], [1.907, 4.451, 14.213], [2.605, 8.134, 6.738], [6.599, 0.377, 8.352], [6.583, 7.89, 6.281], [1.727, 1.632, 17.916], [3.12, 8.824, 19.755], [6.539, 5.382, 23.347], [1.62, 0.134, 21.541], [4.16, 3.642, 19.13], [2.731, 8.881, 21.823], [7.894, 0.067, 17.946], [9.397, 3.633, 21.342], [2.902, 1.773, 19.696], [1.464, 5.491, 18.046], [1.094, 7.86, 15.264], [9.451, 3.754, 19.196], [4.096, 1.884, 23.311], [6.85, 9.046, 16.946], [0.144, 0.131, 22.928], [4.15, 0.135, 21.347], [9.345, 1.884, 23.302], [2.734, 1.884, 21.832], [7.981, 5.382, 21.819], [9.344, 5.387, 23.298], [6.54, 8.877, 23.348], [0.127, 2.07, 19.147], [1.288, 1.882, 23.355], [5.395, 0.129, 22.932], [4.147, 3.631, 21.348], [0.416, 2.095, 16.294], [10.236, 4.551, 17.389], [6.866, 3.63, 21.54], [0.069, 9.041, 16.451], [5.394, 7.129, 22.925], [5.26, 5.389, 18.877], [5.395, 3.63, 22.933], [7.982, 1.881, 21.825], [3.144, 0.237, 17.665], [5.791, 0.567, 16.648], [1.617, 3.632, 21.542], [5.543, 2.694, 14.588], [3.081, 6.837, 17.433], [9.394, 7.131, 21.336], [6.867, 0.131, 21.538], [0.213, 5.38, 19.611], [8.143, 5.363, 19.567], [9.288, 2.879, 12.942], [0.142, 3.632, 22.931], [4.178, 7.098, 19.152], [2.731, 5.384, 21.825], [1.286, 5.385, 23.349], [9.398, 0.136, 21.34], [5.387, 4.244, 12.263], [4.145, 7.13, 21.341], [6.539, 1.878, 23.351], [4.215, -0.033, 19.217], [2.47, 3.632, 17.993], [0.391, 10.256, 18.048], [9.412, 0.288, 19.28], [4.656, 1.85, 12.139], [8.008, 7.589, 17.611], [2.873, 5.494, 19.682], [5.419, 1.732, 19.419], [0.142, 7.132, 22.923], [8.725, 8.899, 19.775], [1.614, 7.132, 21.531], [4.097, 8.88, 23.298], [7.981, 8.881, 21.817], [6.815, 1.797, 18.028], [5.211, 3.128, 17.319], [6.865, 7.131, 21.53], [1.288, 8.879, 23.348], [9.302, 7.045, 19.18], [9.346, 8.883, 23.293], [4.095, 5.385, 23.303], [0.96, 3.094, 14.109], [4.561, 1.86, 16.086], [8.221, 3.118, 17.418], [2.585, 6.947, 15.656], [5.414, 8.758, 18.426], [1.558, 4.767, 11.323], [8.143, 1.96, 19.704], [1.721, 5.516, 13.014], [0.938, -0.07, 15.35], [2.77, 1.909, 15.858], [6.257, 1.525, 13.255], [1.679, 8.88, 12.94], [8.873, 4.002, 14.614], [2.076, 0.938, 13.543], [9.631, 3.376, 16.092], [9.249, 1.232, 14.169], [2.673, 1.704, 12.059], [8.673, 9.508, 15.649], [3.407, 3.857, 14.01], [6.938, 5.326, 16.83]]}, "run_times": ["melt and quench of 2 cells with the learned potential PET-MAD, 64 runs (163 atoms): 2,168 to 7,586 s each on 4 vCPUs (AMD EPYC, Intel Xeon).", "r²SCAN relaxation, 128 runs (163 atoms): 116 to 710 s each on 16 vCPUs (AMD EPYC, Intel Xeon).", "HSE06 single point, 4 runs (163 atoms): 454 to 679 s each on 16 vCPUs (AMD EPYC)."]}